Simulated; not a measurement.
{"property": "core-level binding energies and their shifts (XPS)", "surface": "bare TiN(100)", "species": "SiI4 (silicon tetraiodide), after a reaction on the surface. It is split into I3Si (bonded to the surface's Ti) and I (bonded to the surface's Ti). Within the adsorbate 1 I–Si bond opened.", "structure_from": "r²SCAN+rVV10 in our DFT code relaxed it, after a search with a learned potential. That search was for the whole adsorbate and met this product on the way, so other products may lie lower, and the barrier to it wasn't calculated. In that functional it lies at -3.66 eV from the clean slab and the free adsorbate.", "series": ["Core levels of the products of the adsorption of the compounds SiX4 on bare TiN(100), changing the ligands", "Core levels of the products of the adsorption of the compounds MI4 on bare TiN(100), changing the central atom M", "Core levels of the products of the adsorption of SiI4 on the metals, nitrides and oxides that meet in selective deposition, changing the surface"], "slab": "The slab was cut from the bulk crystal, with 4 atomic layers. The lowest 2 are held at the bulk's places. Here its cell has 52 Ti, 52 N, Si and 4 I in all, on 1.16 nm², which makes 0.86 of the added species per nm².", "definition": "A binding energy is the energy that takes one electron out of that atom's core shell, with the other electrons relaxed and the nuclei held, as in the main line of an X-ray photoelectron spectrum (XPS). It counts from the Fermi level. For a shift from a gas, the clean face's work function is added. A shift is this line less the other, so that a positive one is a higher binding energy. Its initial-state part is the change in the depth of the shell's Kohn–Sham level without a hole, and its final-state part is the rest, which is negative where the hole is better screened. Satellites, multiplets and vibrations are left out.", "method": "Plane-wave PAW DFT in VASP 6.6.1, in r²SCAN, RPBE and PBEsol, all on that one structure, with a cutoff of 450 eV, real-space projectors, Gaussian smearing of 0.15 eV, a Γ-centred 3×3 mesh, and the Coulomb kernel cut off across the vacuum. The PAW files are Ti_sv, N_GW, Si_GW and I. Each energy is the difference of two self-consistent total energies, with and without the hole (ΔSCF). The hole is spherical and has no spin, and the rest of the core is frozen. The runs have no spin. The electron goes to the Fermi level. Our own classical correction, for a charge and its mirror image with the calculated dipole, takes out the repulsion of the hole's periodic images. Charges are Bader's, from critic2, and count the hole's own. They're only a rough guide to a shift, since a hole makes its atom's basin swell, and the border between two atoms of one element moves easily. So a species' gain of Bader electrons overstates what the hole draws from the slab, most of all where its atom is bonded to the surface. A bond here is a distance within about 0.4 Å of the sum of two covalent radii.", "scale": "The calculation gives only differences, so each functional is made to match one measured line of each element, which no shift depends on: Si 2p3/2 at 107.1 eV in SiH4 gas (our estimate from the 107.3 eV that Ozaki et al., 2016 give for Si 2p, which we take for the doublet's centre); I 3d5/2 at 627.56 eV in HI gas (as given by Beach, 1985); Ti 2p3/2 at 453.8 eV from the Fermi level in titanium (as given by the X-Ray Data Booklet); N 1s at 405.52 eV in NH3 gas (as given by Jana and Herbert, 2023).", "known_errors": "Our lab check was on faces of metals, clean and with atoms or small molecules. r²SCAN missed 19 measured shifts of the substrate's own top atoms by 0.07 eV on average, or 20% of their mean size (RPBE by 0.06 eV and PBEsol by 0.06 eV), and by 0.1 at most, and had the right sign in 15 of the 15 of 0.2 eV or more. It missed 34 binding energies by 0.20 eV on average, or 0.05% (RPBE by 0.26 eV and PBEsol by 0.27 eV), and by 0.7 at most. In a change of those from one species or surface to another it missed by 0.29 eV, or 23% of the changes' mean size. That met our own marks. It had no case like this one, with such a species on this sort of substrate, so these values' errors may be larger. The scale of Ti is set in a metallic crystal, and carries over to other materials less well. On such scales r²SCAN's binding energies of gases were off from measurements by -0.1 to +0.1 eV for Sn, -1.2 to -0.3 eV for Ti, -1.1 to -0.3 eV for Cr, +0.3 to +0.4 eV for Fe and +0.2 to +0.9 eV for Co (at most 0.3%), and no other element was tested. A distance between such a line and another element's has that error too, and shifts between like compounds should be surer. On the molecules by which we chose the PAW files, r²SCAN's shifts differed on average from those of all-electron PySCF, whose whole core relaxes, by 0.18 eV for Si (7%; 6 molecules; 0.11 eV in the final-state part alone), 0.05 eV for I (1%; 3 molecules; 0.32 eV in the final-state part alone), 0.09 eV for Ti (3%; 3 molecules; 0.10 eV in the final-state part alone) and 0.04 eV for N (1%; 8 molecules; 0.02 eV in the final-state part alone). In tests on Al, Cu or Ru, a line moved by 0.02 eV on average and 0.07 at most with the holes twice as far apart, at the same coverage (6 holes, in PBEsol); by 0.01 eV on average and 0.02 at most with a finer k-mesh (6 holes, in PBEsol); by 0.04 eV on average and 0.14 at most with a cutoff of 600 eV and exact projectors (6 holes, in r²SCAN). At the top of a tall species the holes' distance moved one by 0.11 eV. No thicker slab of a metal was tested. No shift of a surface species from a free molecule was checked against measurements, and such a one also has the error of the face's vacuum level. The lines are for this coverage, and include the field of the species in the other cells. In three PBEsol tests outside metals, a quarter of the coverage moved a line by 0.14 to 0.37 eV, or 14 to 27% of the species' change to the vacuum level. A line also depends on its structure: bonds 0.02 Å shorter moved one molecule's Hf 4f by 0.22 eV.", "substrate": {"about": "Its own lines are of a hole in a supercell of 128 atoms of the bulk crystal, at the slab's calculated lattice. The scales' crystals have lattices of their own, so even a pure metal's line can differ a little from the one that sets its scale.", "binding_energy_eV": {"Ti 2p3/2": {"r²SCAN": 454.73, "RPBE": 454.75, "PBEsol": 454.76}, "N 1s": {"r²SCAN": 397.22, "RPBE": 397.22, "PBEsol": 397.43}}, "clean_face's_work_function_eV": {"r²SCAN": 2.71, "RPBE": 2.63, "PBEsol": 2.91}, "work_function_with_the_species_in_r²SCAN_eV": 4.48}, "lines": [{"line": "Si 2p3/2", "atom": "Si1", "which_is": "Si in I3Si, bonded to 3 I, and to Ti of the surface", "atoms_like_it_with_itself": 1, "bond_lengths_ang": {"I": [2.48, 2.58, 2.6], "surface Ti": [2.62]}, "height_over_the_clean_face's_outermost_heavy_atom_ang": 2.5, "binding_energy_eV": {"r²SCAN": 101.03, "RPBE": 100.96, "PBEsol": 101.08}, "shifts": [{"from": "free SiI4's Si bonded to 4 I", "eV": {"r²SCAN": -5.06, "RPBE": -4.92, "PBEsol": -4.73}, "initial-state_part_in_r²SCAN_eV": -2.87, "final-state_part_in_r²SCAN_eV": -2.19}], "in_r²SCAN": {"bader_charge_without_and_with_the_hole_e": [0.91, 0.08], "species'_gain_of_bader_electrons_with_the_hole": 0.98, "correction_for_the_hole's_images_already_included_eV": 0.0}}, {"line": "I 3d5/2", "atom": "I2", "which_is": "I, bonded to Ti of the surface", "atoms_like_it_with_itself": 1, "bond_lengths_ang": {"surface Ti": [2.77]}, "height_over_the_clean_face's_outermost_heavy_atom_ang": 2.8, "binding_energy_eV": {"r²SCAN": 618.94, "RPBE": 618.97, "PBEsol": 618.92}, "shifts": [{"from": "free SiI4's I bonded to Si", "eV": {"r²SCAN": -4.87, "RPBE": -4.83, "PBEsol": -4.69}, "initial-state_part_in_r²SCAN_eV": -3.01, "final-state_part_in_r²SCAN_eV": -1.86}], "in_r²SCAN": {"bader_charge_without_and_with_the_hole_e": [-0.63, 0.01], "species'_gain_of_bader_electrons_with_the_hole": 0.48, "correction_for_the_hole's_images_already_included_eV": -0.04}}, {"line": "I 3d5/2", "atom": "I3", "which_is": "I in I3Si, bonded to Si, and to Ti of the surface", "atoms_like_it_with_itself": 2, "bond_lengths_ang": {"Si": [2.58], "surface Ti": [3.02]}, "height_over_the_clean_face's_outermost_heavy_atom_ang": 2.9, "binding_energy_eV": {"r²SCAN": 620.26, "RPBE": 620.22, "PBEsol": 620.18}, "shifts": [{"from": "free SiI4's I bonded to Si", "eV": {"r²SCAN": -3.54, "RPBE": -3.58, "PBEsol": -3.43}, "initial-state_part_in_r²SCAN_eV": -1.53, "final-state_part_in_r²SCAN_eV": -2.01}], "in_r²SCAN": {"bader_charge_without_and_with_the_hole_e": [-0.48, 0.02], "species'_gain_of_bader_electrons_with_the_hole": 0.68, "correction_for_the_hole's_images_already_included_eV": -0.02}}, {"line": "I 3d5/2", "atom": "I4", "which_is": "I in I3Si, bonded to Si", "atoms_like_it_with_itself": 1, "bond_lengths_ang": {"Si": [2.48]}, "height_over_the_clean_face's_outermost_heavy_atom_ang": 4.4, "doubt": "The hole draws much of an electron from the slab, although it lies over 4 Å above the surface. That state may be weak in a spectrum, whose main line would then lie higher.", "binding_energy_eV": {"r²SCAN": 620.19, "RPBE": 620.14, "PBEsol": 620.08}, "shifts": [{"from": "free SiI4's I bonded to Si", "eV": {"r²SCAN": -3.61, "RPBE": -3.65, "PBEsol": -3.52}, "initial-state_part_in_r²SCAN_eV": -1.84, "final-state_part_in_r²SCAN_eV": -1.77}], "in_r²SCAN": {"bader_charge_without_and_with_the_hole_e": [-0.51, 0.02], "species'_gain_of_bader_electrons_with_the_hole": 0.72, "correction_for_the_hole's_images_already_included_eV": -0.06}}, {"line": "Ti 2p3/2", "atom": "Ti5", "which_is": "surface Ti bonded to 5 N, and to I of the species", "atoms_like_it_with_itself": 3, "bond_lengths_ang": {"N": [2.06, 2.11, 2.11, 2.12, 2.13], "species I": [3.02]}, "height_over_the_clean_face's_outermost_heavy_atom_ang": -0.1, "binding_energy_eV": {"r²SCAN": 454.93, "RPBE": 454.92, "PBEsol": 454.92}, "shifts": [{"from": "the substrate's own line", "eV": {"r²SCAN": 0.2, "RPBE": 0.16, "PBEsol": 0.16}, "initial-state_part_in_r²SCAN_eV": 0.3, "final-state_part_in_r²SCAN_eV": -0.1}], "in_r²SCAN": {"bader_charge_without_and_with_the_hole_e": [1.84, 1.46], "range_of_the_like_atoms'_initial-state_shifts_from_this_one_eV": [-0.01, 0.17], "correction_for_the_hole's_images_already_included_eV": 0.0}}, {"line": "Ti 2p3/2", "atom": "Ti6", "which_is": "surface Ti bonded to 5 N, and to Si of the species", "atoms_like_it_with_itself": 1, "bond_lengths_ang": {"N": [2.08, 2.11, 2.12, 2.13, 2.15], "species Si": [2.62]}, "height_over_the_clean_face's_outermost_heavy_atom_ang": -0.1, "binding_energy_eV": {"r²SCAN": 454.74, "RPBE": 454.72, "PBEsol": 454.71}, "shifts": [{"from": "the substrate's own line", "eV": {"r²SCAN": 0.01, "RPBE": -0.03, "PBEsol": -0.05}, "initial-state_part_in_r²SCAN_eV": -0.01, "final-state_part_in_r²SCAN_eV": 0.02}], "in_r²SCAN": {"bader_charge_without_and_with_the_hole_e": [1.79, 1.4], "correction_for_the_hole's_images_already_included_eV": 0.0}}], "agreement_of_the_functionals": {"shifts_whose_sign_they_agree_on": 5, "shifts_whose_sign_they_disagree_on": 0, "other_shifts_within_0.1_eV_of_zero_in_one_or_more": 1, "their_mean_span": "0.15 eV, or 5% of the shifts' mean size"}, "clean_face's_top_atoms'_binding_energies_in_r²SCAN_eV": ["Ti bonded to 5 N, 0.2 Å deep: 454.80", "Ti bonded to 6 N, 2.2 Å deep: 454.55"], "structure": {"about": "In Å, with z along the outward normal. The atoms with lines are numbered, and the rest of the species and the slab's nearest atoms follow.", "cell_ang": [[10.77, 0.0, 0.0], [0.0, 10.77, 0.0], [0.0, 0.0, 21.0]], "atoms": ["Si1 0.00 0.00 0.00", "I2 -3.29 5.43 0.28", "I3 -2.25 1.18 0.44", "I4 0.31 -1.58 1.89", "Ti5 -2.39 1.23 -2.58", "Ti6 0.10 -0.46 -2.58", "I 1.69 1.93 0.44", "N -2.38 1.23 -4.64", "N 0.10 -0.43 -4.66", "N 0.52 -2.52 -2.53", "N -4.46 0.81 -2.53", "N -2.80 3.29 -2.56", "N -0.31 1.65 -2.56", "N -1.98 -0.86 -2.55", "N 2.19 -0.03 -2.55", "Ti -3.21 5.36 -2.48", "Ti 0.51 -2.49 -4.66", "Ti -4.44 0.82 -4.66", "Ti -1.95 -0.84 -4.66", "Ti -0.31 1.62 -4.64", "Ti 2.15 -0.01 -4.65", "Ti -2.79 3.30 -4.66", "Ti -1.56 -2.93 -2.64", "Ti 2.59 -2.10 -2.65", "Ti -4.87 2.89 -2.65", "Ti -4.04 -1.25 -2.66", "Ti -0.73 3.72 -2.64", "Ti 1.77 2.06 -2.57", "N -3.63 -3.32 -2.57", "N -5.30 4.95 -2.57", "N -1.13 -4.99 -2.56"]}, "run_times": ["the ground state of a slab in VASP, in PBEsol and then RPBE and then r²SCAN (109 atoms): 2,059 s on 16 vCPUs (Intel Xeon).", "a core hole of a slab in VASP, in PBEsol and then RPBE and then r²SCAN, 6 runs (109 atoms): 3,080 to 5,141 s each on 16 vCPUs (AMD EPYC, Intel Xeon)."]}